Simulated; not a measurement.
{"formula": "Ga4SbAs3", "space_group": "P-43m", "property": "core-level binding energy in X-ray photoemission", "of": {"line": "Sb 3d5/2"}, "method": {"name": "HSE06 without the valence electrons' spin–orbit coupling, with a core electron taken out of one atom in a supercell of 32 atoms, and the valence electrons relaxed (ΔSCF)", "program": "dft", "known_error": "In our tests without moments, this calculation in HSE06 put 15 measured lines of elements past Ti too low by 0.4 to 2.8 eV, so only differences between one element's crystals should be set against measurements."}, "notes": ["The hole leaves the supercell charged. The DFT code adds 0.18 eV for its periodic images, with the electrons' permittivity of 13.0 that it gives in r²SCAN.", "Counted from the valence band's top, an energy tells as much of that top as of the atom's charge, and a spectrum that is counted from the Fermi level would lie higher.", "If the valence band's top is mainly of the p states of Sb, spin–orbit coupling would raise it, and the energy with it, by tenths of an eV.", "The energies are the calculation's own, with no measured line to set their scale. In the supercell, the DFT code's search for a lower state of the electrons was off. Satellites, vibrations and surfaces are left out.", "The remaining notes are on the crystal's structure and ground state.", "With spin–orbit coupling a gap in r²SCAN+rVV10 is usually too narrow, so it needn't be nearer the real one than the gap without."], "caution": "The crystal's structure or ground state is in some doubt; see the notes after the results.", "values": {"binding_energy_from_the_valence_band_top_eV": 524.69, "counted_from": "the valence band's top"}, "structure": {"cell": {"a": 5.764}, "sites": [["Ga", "4e", 0.2584, 0.2584, 0.2584], ["Sb", "1a", 0, 0, 0], ["As", "3c", 0, 0.5, 0.5]], "relaxed_in": "r²SCAN+rVV10", "starting_structure": "an ordered model of a disordered alloy, made by putting other elements into a structure from the Materials Project or the Crystallography Open Database and relaxing it with the learned potential PET-OMat"}, "ground_state": {"method": "r²SCAN+rVV10", "program": "dft", "energy_above_hull_meV_per_atom": 29, "magnetic_order": "none"}, "notes_on_the_results": {"notes": ["The same calculation in plain r²SCAN gives 527.46 eV. Part of that difference is the core's own, and alike in all of the element's crystals.", "The remaining notes are on the crystal's structure and ground state.", "In r²SCAN+rVV10, a gap as narrow as this crystal's is often half the real one, or less."]}, "run_times": {"this_property": ["HSE06 single point (8 atoms, 108 k-points): 19 s on 16 vCPUs (AMD EPYC).", "r²SCAN DFPT permittivity and Born charges with their ground state (8 atoms, 256 k-points, further k-points of its own for the field's response): 22 s on 16 vCPUs (AMD EPYC).", "pydefect, image-charge correction: 2 s on 4 vCPUs (AMD EPYC).", "HSE06 ΔSCF core-level binding energy from a ground state and a spin-polarised core-hole run (32 atoms, 3×3×3 k-mesh): 13 min on 16 vCPUs (AMD EPYC).", "r²SCAN+rVV10 single point (8 atoms, 108 k-points): 8 s on 4 vCPUs (AMD EPYC).", "r²SCAN single point (8 atoms, 108 k-points): 7 s on 4 vCPUs (AMD EPYC).", "r²SCAN ΔSCF core-level binding energy from a ground state and a spin-polarised core-hole run (32 atoms, 3×3×3 k-mesh): 40 s on 16 vCPUs (AMD EPYC).", "Together these used 3.8 vCPU-hours."]}}